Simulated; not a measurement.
{"formula": "Y2NiRuZn", "space_group": "Imm2", "property": "relaxed structure and formation energy", "method": {"name": "r²SCAN", "program": "dft", "known_error": "On alloys and other crystals with few anions or none in our tests, it missed measured formation enthalpies by 0.05 eV per atom and volumes by 1.5% on average. Its competing phases and elements may have used one too. Put on one zero, their energies agreed within 0.13 meV per atom in nine of ten, but about one magnetic run in fifty ended in another state."}, "notes": ["A learned potential took the relaxation's first steps, and DFT finished it. No distortion of lower symmetry was looked for, except any that an order of spins or orbitals brings, so the crystal may be unstable against one.", "The hull is built from a list of measured and predicted phases of these elements, in the same method. Most of those were relaxed by a learned potential and then loosely by DFT, which in a few left the potential's cell as it was.", "In our tests the cohesive energies of 22 transition metals missed by 0.4 eV per atom on average, and a compound carries its elements' errors in proportion.", "The states at the Fermi level are averaged over about 0.1 eV.", "Our list of phases has no other structure of this formula, so none was compared."], "values": {"formation_energy_eV_per_atom": -0.416, "energy_above_hull_meV_per_atom": 0, "cohesive_energy_eV_per_atom": 4.55, "band_gap_eV": 0.0, "states_at_fermi_level_per_eV_per_atom": 0.65, "unenhanced_sommerfeld_coefficient_mJ_per_K2_per_mol_of_atoms": 1.52, "density_g_per_cm3": 7.01, "volume_Å3_per_atom": 19.09, "magnetic_order": "none", "dimensions_of_bonding": 3, "is_polar": true, "nearest_neighbours_Å": {"Ni–Ru": 2.5, "Ni–Zn": 2.54, "Y–Ni": 2.83}, "neighbours": {"Y": "3 Ni (1 at 2.83 and 2 at 3.00 Å), 3 Ru (2 at 2.91 and 1 at 2.94 Å), 4 Zn (2 at 3.18, 1 at 3.25 and 1 at 3.31 Å) and 5 Y (1 at 3.41 and 4 at 3.55 Å)", "Ni": "1 Ru at 2.50 Å, 2 Zn at 2.54 Å and 6 Y (2 at 2.83 and 4 at 3.00 Å)", "Ru": "1 Ni at 2.50 Å, 2 Zn at 2.62 Å and 6 Y (4 at 2.91 and 2 at 2.94 Å)", "Zn": "2 Ni at 2.54 Å, 2 Ru at 2.62 Å and 8 Y (4 at 3.18, 2 at 3.25 and 2 at 3.31 Å) [distorted icosahedron]"}, "lowest_mixture_of_other_formulas": [{"formula": "Y2RuZn", "space_group": "P4/mmm", "share_of_atoms": 0.32, "formation_energy_eV_per_atom": -0.396, "structure_is_from": "OQMD"}, {"formula": "Y2NiRu3", "space_group": "R-3m", "share_of_atoms": 0.24, "formation_energy_eV_per_atom": -0.343, "structure_is_from": "the Materials Project"}, {"formula": "YNiZn", "space_group": "Pnma", "share_of_atoms": 0.24, "formation_energy_eV_per_atom": -0.434, "structure_is_by_analogy": true}, {"formula": "Y2Ni2Zn", "space_group": "Immm", "share_of_atoms": 0.2, "formation_energy_eV_per_atom": -0.426, "structure_is_by_analogy": true}], "energy_above_that_mixture_meV_per_atom": -17}, "structure": {"cell": {"a": 4.118, "b": 8.27, "c": 5.604}, "sites": [["Y", "4d", 0, 0.2938, 0], ["Ni", "2a", 0, 0, 0.2585], ["Ru", "2a", 0, 0, 0.7038], ["Zn", "2b", 0, 0.5, 0.494]], "relaxed_in": "r²SCAN", "before_relaxation": {"source": "a calculated one from the Open Quantum Materials Database", "space_group": "Imm2", "cell": {"a": 4.15, "b": 8.331, "c": 5.686}, "sites": [["Y", "4d", 0, 0.295, 0], ["Ni", "2a", 0, 0, 0.2628], ["Ru", "2a", 0, 0, 0.713], ["Zn", "2b", 0, 0.5, 0.4987]]}}, "notes_on_the_results": {"notes": ["The formation energy is relative to hcp Y (ferromagnetic in r²SCAN, unlike the real metal; the moments lower that metal by about 40 meV per Y atom), ferromagnetic fcc Ni, hcp Ru and hcp Zn.", "The relaxed crystal is itself among the listed phases, one from OQMD.", "No lower state came from starting with parallel or opposed spins."]}, "run_times": {"relaxation_and_ground_state": ["The learned potential PET-OMat, first guess at the structure, which DFT may not use (5 atoms): 7 s on 4 vCPUs (Intel Xeon).", "r²SCAN single point, 8 runs: from 11 s (5 atoms, 432 k-points, light settings) to 53 s (10 atoms, 216 k-points, spin-polarised, light settings) on 4 vCPUs (AMD EPYC), summing to 2.8 min.", "r²SCAN single point, 3 runs (10 atoms, spin-polarised, light settings): from 21 s (216 k-points) to 27 s (288 k-points) on 16 vCPUs (AMD EPYC), summing to 70 s.", "r²SCAN relaxation (5 atoms, 576 k-points, 6 steps): 31 s on 4 vCPUs (AMD EPYC).", "r²SCAN single point with band energies (5 atoms, 576 k-points, bands at 331 k-points): 33 s on 4 vCPUs (AMD EPYC).", "Together these used 34 vCPU-minutes."]}}